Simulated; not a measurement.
{"formula": "AlTa3N4", "space_group": "Pm-3m", "property": "surface energy and work function", "of": {"face": "(1 1 1)", "terminations": ["AlTa3, with 4 N at 1.26 Å beneath it as cut", "4 N, with AlTa3 at 1.26 Å beneath it as cut"]}, "method": {"name": "r²SCAN on a slab", "program": "dft", "known_error": "In our r²SCAN tests, work functions were 0.2 eV too low on average and up to 0.7 (37 faces of 16 crystals), and five elements' mean surface energies within 21% of measurement; compounds' are untested."}, "notes": ["The surface stress is rough: in our test on one face of a metal, it went from 0.8 to 1.9 N/m with the mesh and the thickness.", "The cut breaks 27.4 Ta–N (2.18 Å), 18.3 Al–Ta (3.08 Å), 18.3 Ta–Ta (3.08 Å) and 9.1 Al–N (2.18 Å) bonds per nm², for the two new faces together.", "The slab's two sides differ, so its energy and stress are their means, and any pair of numbers is in the order of the terminations.", "The slab is bare and stoichiometric. A learned potential (PET-OMat) chose its cut and starting positions, from which r²SCAN relaxed it, with its middle held. A reconstruction may have been missed, and no other thickness was tried.", "The values leave out spin–orbit coupling."], "caution": "Some of these results are doubtful; see the notes after them.", "structure": {"cell": {"a": 4.356}, "sites": [["Al", "1a", 0, 0, 0], ["Ta", "3c", 0, 0.5, 0.5], ["N", "1b", 0.5, 0.5, 0.5], ["N", "3d", 0.5, 0, 0]], "relaxed_in": "r²SCAN", "starting_structure": "an ordered model of a disordered alloy, made by putting other elements into a structure from the Materials Project or the Crystallography Open Database and relaxing it with the learned potential PET-OMat", "slab": {"atoms": 40, "thickness_A": 12.6, "surface_cell": {"a": 6.16, "b": 6.16, "gamma": 60.0}}}, "values": {"mean_surface_energy_J_per_m2": null, "work_function_eV": [4.43, 4.05], "mean_tensile_surface_stress_averaged_over_directions_N_per_m": 0.8, "outer_atoms_move_out_from_slab_middle_A": [{"Al": 0.57, "Ta": -0.09}, {"N": -0.27}]}, "ground_state": {"method": "r²SCAN", "program": "dft", "energy_above_hull_meV_per_atom": 570, "magnetic_order": "none"}, "notes_on_the_results": {"notes": ["Relaxed in a learned potential, the crystal would itself distort in this face's cell. That may have lowered the surface energy by up to 0.63 J/m², so it isn't given as a value. The slab's free planes may have distorted too, so its other values are less sure.", "Relaxing moves Al atoms by up to 1.2 Å, so the values are of a face that has rearranged, and may no longer end as it was cut.", "The atoms of so soft a crystal can stay where the learned potential left them, with forces under the limit, so the outer atoms' moves are unsure."]}, "run_times": {"this_property": ["The learned potential PET-OMat, first guess at the structure, which DFT may not use (8 atoms): 9 s on 4 vCPUs (AMD EPYC).", "The learned potential PET-OMat, screening and relaxations of candidate slabs, 3 runs (at most 112 atoms): from 53 s to 81 s (both of those: 1 face) on 16 vCPUs, summing to 3.2 min.", "r²SCAN relaxation in a fixed cell, 4 runs (cell with vacuum): from 20 s (24 atoms, 81 k-points, 9 steps) to 58 s (40 atoms, 36 k-points, 10 steps) on 16 vCPUs (AMD EPYC), summing to 2.6 min.", "r²SCAN single point, 4 runs (cell with vacuum): from 9 s (24 atoms, 169 k-points) to 40 s (40 atoms, 81 k-points) on 16 vCPUs (AMD EPYC), summing to 1.9 min.", "r²SCAN single point, 3 runs (8 atoms): from 17 s (2,535 k-points) to 39 s (2,574 k-points) on 4 vCPUs (AMD EPYC), summing to 92 s.", "Together these used 2.2 vCPU-hours.", "These runs were for 4 cuts of its faces together."]}}